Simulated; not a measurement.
{"formula": "CaAgP", "space_group": "P-62m", "property": "point defect", "of": {"defect": "interstitial H"}, "method": {"name": "HSE06 supercell at one k-point, with the atoms held where r²SCAN left them after a search in PBEsol, and corrected for its size", "program": "VASP 6.6.1, with our DFT code for the band gap and the permittivities, and pydefect 0.10.1 for the correction", "known_error": "Hydrogen's levels were 0.09 eV from measured ones on average in eight semiconductors; those tests had no host whose gap r²SCAN closes."}, "notes": ["Charges from +1 to −1 were calculated, in a supercell of 54 atoms whose images lie 10.9 Å apart. There, at one mean-value k-point, away from Γ, VASP relaxed 13 defect structures with PBEsol, and then, with r²SCAN, the best at each charge that the defect held. A relaxation stops, often at its first step in the second functional, once it is predicted to gain under 4 meV more in the first or 8 meV in the second, and that gain is counted. One that runs out of steps may have up to 50 meV left. The size correction (after Kumagai and Oba) uses a static permittivity of 18 to 25 by axis, from our DFT code's perturbation theory with r²SCAN. That functional gives this crystal next to no gap, so the permittivity is a rough one, from a coarse k-mesh that avoids the points of high symmetry.", "A shallow level's depth isn't the hybrid's own, since the model takes its mass and permittivity from the study in r²SCAN."], "caution": "Some of these results are doubtful; see the notes after them.", "structure": {"cell": {"a": 7.031, "c": 4.184}, "sites": [["Ca", "3f", 0.4119, 0, 0], ["Ag", "3g", 0.7482, 0, 0.5], ["P", "1a", 0, 0, 0], ["P", "2d", "1/3", "2/3", 0.5]], "relaxed_in": "r²SCAN", "starting_structure": "a measured one from the Crystallography Open Database"}, "values": {"host_band_gap_eV": 0.15, "stable_charges": [1, 0], "transition_levels": [{"charges": "+1/0", "above_valence_band_eV": 0.15, "below_conduction_band_eV": 0.0, "kind": "shallow donor"}]}, "ground_state": {"method": "r²SCAN", "program": "our DFT code", "energy_above_hull_meV_per_atom": 0, "magnetic_order": "none"}, "notes_on_the_results": {"notes": ["VASP then ran HSE06 on four of the defect's structures and on the perfect cell, with the atoms held. Those are the states that were stable in r²SCAN or might become so, and the hybrid hasn't tested any other charge. The valence-band top is the perfect cell's highest level, moved by r²SCAN's step from its k-point to the true top, and the gap of 0.2 eV is HSE06's by our DFT code.", "As the Fermi level rises through the gap, the defect's charge goes from +1 to 0. (+1/0) is shallow: no deeper state of its electron was found, and a hydrogen-like model with a calculated band mass of 0.18 free-electron masses binds it by under 0.01 eV. No negative state was found to be stable in the gap (though the crossing (+1/−1) lies only 0.06 eV inside the conduction band).", "Counting from the valence-band top, the study from r²SCAN's energies, in the same gap, has (+1/0) shallow, under 0.01 eV from the conduction-band bottom by a hydrogen-like model.", "At a charge of +1, it has 1 P at 1.50 Å.", "Only its likeliest places were calculated, so a lower one may have been missed. With so narrow a gap in r²SCAN the bands are far from parabolic, so the band mass is rough, and so is a shallow level's depth. Only the nearest neighbours are listed, so longer bonds may be left out.", "In r²SCAN the crystal's bands meet or nearly do, so its step to the valence-band top is rough.", "The remaining notes are on the crystal's structure and ground state.", "The ground state's bands, in r²SCAN, touch or overlap only slightly, and that functional can close a real gap."]}, "run_times": {"this_property": ["Our DFT code, r²SCAN single point (9 atoms, 96 k-points): 9 s on 4 vCPUs (AMD EPYC).", "Our DFT code, HSE06 single point with band energies, 3 runs (9 atoms, 112 k-points): from 54 s (bands at 1 k-point) to 71 s (bands at 3 k-points) on 16 vCPUs (AMD EPYC), summing to 3.1 min.", "Our DFT code, r²SCAN single point with band energies (9 atoms, 112 k-points, bands at 4 k-points): 10 s on 4 vCPUs (AMD EPYC).", "Our DFT code, r²SCAN DFPT permittivity and Born charges with their ground state (9 atoms, 54 k-points): 4.7 min on 4 vCPUs (AMD EPYC).", "Our DFT code, r²SCAN DFPT Γ-point phonons with their ground state (9 atoms, 54 k-points): 16 min on 4 vCPUs (AMD EPYC).", "pydefect, finite-size charge corrections, 15 runs: 2 to 3 s each on 4 vCPUs (AMD EPYC), summing to 36 s.", "Its runs, timed or not, include those on the perfect crystal, and the semilocal search for the defect's structures."]}}